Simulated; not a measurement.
{"formula": "C8H8O4F2", "space_group": "P-1", "property": "band gap under pressure", "method": {"name": "r²SCAN+rVV10, from cells of slightly less and more volume with the shape and atoms relaxed, at 0 K", "program": "dft", "known_error": "In our tests of r²SCAN on nine mostly stiff crystals without moments, the gap's dE/d ln V was on average 1.0 eV from the measured one and its dE/dP 7 meV per GPa, though a soft crystal's error per GPa can be many times that."}, "notes": ["Its molecules, chains or layers are only weakly bound to one another, so the modulus, and any slope per GPa, is rough.", "The remaining notes are on the crystal's structure and ground state.", "In a crystal of molecules, the gap in r²SCAN+rVV10 was typically 35 to 45% narrower than by G₀W₀ in our tests."], "caution": "Some of these results are doubtful; see the notes after them.", "structure": {"cell": {"a": 5.5, "b": 6.356, "c": 6.176, "alpha": 104.88, "beta": 106.74, "gamma": 95.74}, "sites": [["C", "2i", 0.0589, 0.4128, 0.033], ["C", "2i", 0.167, 0.8261, 0.5889], ["C", "2i", 0.3103, 0.4423, 0.1581], ["C", "2i", 0.439, 0.2651, 0.2257], ["H", "2i", -0.0281, 0.7353, 0.4873], ["H", "2i", 0.0542, 0.7524, 0.0186], ["H", "2i", 0.1686, 0.953, 0.7463], ["H", "2i", 0.2546, 0.9001, 0.4818], ["O", "2i", 0.3262, 0.0771, 0.1815], ["O", "2i", 0.309, 0.6621, 0.6602], ["F", "2i", 0.4647, 0.6416, 0.2283]], "relaxed_in": "r²SCAN+rVV10", "starting_structure": "a measured one from the Crystallography Open Database"}, "values": {"gap_slope_with_pressure_meV_per_GPa": -54.6, "gap_slope_with_log_volume_eV": 0.86, "least_direct_gap_slope_with_log_volume_eV": 0.75, "hydrostatic_bulk_modulus_GPa": 15.8}, "ground_state": {"method": "r²SCAN+rVV10", "program": "dft", "energy_above_hull_meV_per_atom": 305, "band_gap_eV": 2.47, "magnetic_order": "none"}, "notes_on_the_results": {"notes": ["With 2% less and more volume (steps of 0.02 in ln V), and the shape and atoms relaxed, the pressure changes by +0.34 and −0.29 GPa, which is a bulk modulus of 15.8 GPa. Each 1% of volume changes a by 0.31%, b by 0.26% and c by 0.43%, and the angles too.", "The r²SCAN+rVV10 gap changes by −17 meV when squeezed and by +18 meV when stretched, so dE/d ln V is 0.86 eV and dE/dP is −54.6 meV per GPa.", "The least direct gap changes by −14 meV when squeezed and by +16 meV when stretched, so its dE/d ln V is 0.75 eV and its dE/dP is −47.2 meV per GPa.", "A slope of under 1 eV in the volume is within the method's error, so even its sign is unsure.", "The remaining notes are on the crystal's structure and ground state.", "Its volume ends 10% smaller and its cell's c ends 6% shorter than in the measured structure from which it began. The calculation leaves out thermal and zero-point expansion."]}, "run_times": {"this_property": ["r²SCAN+rVV10 relaxation in a fixed cell, 11 runs (22 atoms, 210 k-points): from 17 s (1 step) to 70 s (8 steps) on 16 vCPUs (Intel Xeon), summing to 6.3 min.", "r²SCAN+rVV10 single point with band energies, 3 runs (22 atoms): from 4 s (48 k-points, bands at 107 k-points) to 11 s (60 k-points, bands at 107 k-points) on 16 vCPUs, summing to 19 s.", "Together these used 1.8 vCPU-hours."]}}